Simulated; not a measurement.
{"formula": "Cs3Pb2F9", "space_group": "P-3m1", "property": "relaxed structure and formation energy", "method": {"name": "r²SCAN", "program": "dft", "known_error": "On oxides and halides in our tests, it missed measured formation enthalpies by 0.07 eV per atom and volumes by 1% on average. Its competing phases and elements may have used any of our builds. Put on one zero, their energies agreed within 0.13 meV per atom in nine of ten, but about one magnetic run in fifty ended in another state."}, "notes": ["A learned potential took the relaxation's first steps, and DFT finished it. No distortion of lower symmetry was looked for, except any that an order of spins or orbitals brings, so the crystal may be unstable against one.", "The values with spin–orbit coupling rest on a further run, with no atom moved. All the others leave it out. In our tests on four compounds of Pb, formation energies lay 0.12 eV per atom below measured enthalpies on average without the coupling, and 0.03 below with it.", "The hull is built from a list of measured and predicted phases of these elements, in the same method. Most of those were relaxed by a learned potential and then loosely by DFT, which in a few left the potential's cell as it was.", "Without spin–orbit coupling, which lowers free atoms of Tl, Pb, Bi and Po, the cohesive energy is too high.", "A label such as Cs1 counts that element's sites, in the structure's order.", "The formation energy is relative to bcc Cs, fcc Pb and F₂ molecules.", "Our list of phases has no other structure of this formula, so none was compared."], "caution": "Some of these results are doubtful; see the notes after them.", "structure": {"cell": {"a": 6.61, "c": 8.276}, "sites": [["Cs", "1a", 0, 0, 0], ["Cs", "2d", "1/3", "2/3", 0.3686], ["Pb", "2d", "1/3", "2/3", 0.8429], ["F", "3e", 0.5, 0, 0], ["F", "6i", 0.1808, 0.8192, 0.6933]], "relaxed_in": "r²SCAN", "before_relaxation": {"source": "a calculated one from the Alexandria database", "space_group": "P-3m1", "cell": {"a": 6.742, "c": 8.447}, "sites": [["Cs", "1a", 0, 0, 0], ["Cs", "2d", "1/3", "2/3", 0.373], ["Pb", "2d", "1/3", "2/3", 0.8451], ["F", "3e", 0.5, 0, 0], ["F", "6i", 0.1821, 0.8179, 0.6956]]}}, "values": {"formation_energy_eV_per_atom": -2.577, "energy_above_hull_meV_per_atom": 97, "cohesive_energy_eV_per_atom": 3.69, "band_gap_eV": 0.0, "states_at_fermi_level_per_eV_per_atom": 0.02, "unenhanced_sommerfeld_coefficient_mJ_per_K2_per_mol_of_atoms": 0.06, "density_g_per_cm3": 5.22, "volume_Å3_per_atom": 22.37, "magnetic_order": "none", "formation_energy_with_spin_orbit_eV_per_atom": -2.534, "band_gap_with_spin_orbit_eV": 0.0, "states_at_fermi_level_with_spin_orbit_per_eV_per_atom": 0.02, "dimensions_of_bonding": 3, "is_polar": false, "nearest_neighbours_Å": {"Pb–F": 2.14, "Cs–F": 3.2}, "neighbours": {"Cs1": "12 F (6 at 3.27 and 6 at 3.31 Å) [CsF₁₂ cuboctahedron]", "Cs2": "12 F (3 at 3.20, 6 at 3.35 and 3 at 3.60 Å) [CsF₁₂ cuboctahedron]", "Pb": "6 F (3 at 2.14 and 3 at 2.31 Å) [PbF₆ octahedron]", "F1": "2 Pb at 2.31 Å (180° apart) and 4 Cs (2 at 3.31 and 2 at 3.60 Å)", "F2": "1 Pb at 2.14 Å and 4 Cs (1 at 3.20, 1 at 3.27 and 2 at 3.35 Å)"}, "shortest_distances_of_other_pairs_Å": {"Cs–Pb": 3.93}, "lowest_mixture_of_other_formulas": [{"formula": "Cs2PbF6", "space_group": "P-3m1", "share_of_atoms": 0.643, "formation_energy_eV_per_atom": -2.656, "structure_is_by_analogy": true}, {"formula": "CsPbF3", "space_group": "Pnma", "share_of_atoms": 0.357, "formation_energy_eV_per_atom": -2.709, "structure_is_by_analogy": true}], "energy_above_that_mixture_meV_per_atom": 97}, "notes_on_the_results": {"notes": ["The states at the Fermi level are averaged over about 0.1 eV. Its bands overlap so little that this average may be what gives it most of them, so they and the Sommerfeld coefficient are only rough.", "Through its 6 F, Pb shares corners with 3 Pb (Pb–F–Pb 180°). That count leaves out Cs.", "The CsPbF₃ in the mixture lies 12 meV per atom below a measured form, which is in space group Pm-3m (COD 1525673).", "No moments survive from a start with parallel spins.", "Any gap is under 0.05 eV, as the valence and conduction bands touch or nearly do.", "With spin–orbit coupling it has no gap, as the valence and conduction bands touch. Without it there is none, as they overlap by at least 0.02 eV.", "Its bands, in r²SCAN, touch or overlap only slightly, and that functional can close a real gap."]}, "run_times": {"relaxation_and_ground_state": ["The learned potential PET-MAD, first guess at the structure, which DFT may not use (14 atoms): 21 s on 4 vCPUs (AMD EPYC).", "r²SCAN single point, 4 runs (14 atoms): from 8 s (72 k-points, light settings) to 20 s (288 k-points) on 4 vCPUs (Intel Xeon), summing to 54 s.", "r²SCAN relaxation (14 atoms, 144 k-points, 4 steps): 7 s on 16 vCPUs (Intel Xeon).", "r²SCAN single point with band energies, 2 runs (14 atoms, 144 k-points): 14 s (bands at 332 k-points) and 17 s (bands at 104 k-points) on 16 vCPUs.", "r²SCAN single point with band energies (14 atoms, 144 k-points, bands at 19 k-points): 19 s on 4 vCPUs (Intel Xeon).", "r²SCAN single point with density of states (14 atoms, 72 k-points, 576-point k-mesh for the density of states): 8 s on 16 vCPUs (Intel Xeon).", "r²SCAN+SOC single point with density of states (14 atoms, 72 k-points, 576-point k-mesh for the density of states): 3.6 min on 16 vCPUs (Intel Xeon).", "r²SCAN+SOC single point with band energies (14 atoms, 72 k-points, bands at 11 k-points): 15 s on 16 vCPUs (Intel Xeon).", "Together these used 80 vCPU-minutes."]}}